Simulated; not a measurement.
{"formula": "Cs4KMn3Br12", "space_group": "Im-3m", "property": "Bader charges", "method": {"name": "r²SCAN+U+rVV10 (U = 1.7 eV on Mn), with Bader's analysis of the density", "program": "our DFT code", "known_error": "In our tests on over 100 crystals, our DFT code's and VASP's mean charges of an element differed by 0.01 e in the median, and by about 0.3 e at most, in perchlorates, where our DFT code's match a calculation with all the electrons."}, "notes": ["A Bader charge is not an oxidation state: in a salt it's usually smaller, and in an alloy it also counts how the atoms share the space.", "Our own script averages the atoms' charges, and gives any maximum of the density on a bond between two like atoms of a non-metal or metalloid to those atoms.", "Electrons between the atoms, as in an electride, count as an atom's unless the density has a maximum there.", "The remaining notes are on the crystal's structure and ground state.", "r²SCAN+U+rVV10 can choose the wrong magnetic order, or give one to a crystal that really has none."], "caution": "The crystal's structure or ground state is in some doubt; see the notes after the results.", "structure": {"cell": {"a": 10.975}, "sites": [["Cs", "8c", 0.25, 0.25, 0.25], ["K", "2a", 0, 0, 0], ["Mn", "6b", 0, 0.5, 0.5], ["Br", "12d", 0.25, 0, 0.5], ["Br", "12e", 0.2726, 0, 0]], "relaxed_in": "r²SCAN+U+rVV10 (U = 1.7 eV on Mn)", "starting_structure": "a calculated one from the Alexandria database"}, "values": {"mean_charges_e": {"Cs": 0.86, "K": 0.81, "Mn": 1.39, "Br": -0.7}, "mean_basin_volumes_Å3": {"Cs": 39.0, "K": 18.2, "Mn": 11.8, "Br": 37.6}}, "ground_state": {"method": "r²SCAN+U+rVV10", "program": "our DFT code", "energy_above_hull_meV_per_atom": 36, "magnetic_order": "ferromagnetic"}, "notes_on_the_results": {"notes": ["The remaining notes are on the crystal's structure and ground state.", "The ground state's Fermi level lies about 0.1 eV below a gap of about 3.2 eV, with 1 hole between them for every 20 atoms. A functional without exact exchange, or a high symmetry, can spread out a carrier that the real crystal traps.", "The crystal comes out as a metal with its U, which suits insulators: a U favours moments, and an order of charges or orbitals that would open a gap can be missed."]}, "run_times": {"this_property": ["Our DFT code, r²SCAN+U+rVV10 single point with Bader charges (20 atoms, 256 k-points, spin-polarised): 3.1 min on 16 vCPUs (Intel Xeon)."]}}